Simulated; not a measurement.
{"formula": "La3Cr2CmV2O12", "space_group": "Pmm2", "property": "refractive index and optical absorption", "method": {"name": "r²SCAN+U by independent particles, moved to HSE06's gap, without excitons, local fields, phonons or spin–orbit coupling", "program": "dft", "known_error": "We have no test on magnets, and in our tests on 54 other crystals with direct gaps over 1.2 eV, it missed the refractive index measured below the gap by 3% on average."}, "notes": ["HSE06 can hold up moments and open a false gap in a compound that is really a metal, as many with one d electron or a mixed valence are.", "The onsets share the error of HSE06's gap. We have no test on such magnets, and in our tests on four magnetic dioxides of actinides HSE06 missed the measured gap by 0.3 eV on average.", "The remaining notes are on the crystal's structure and ground state.", "Nearly all the compounds of Cm from which the hull is built are copies of like elements' compounds, so a missing competing phase is likelier than usual.", "In our tests on oxides, the gap in r²SCAN with a U missed measured ones by 0.5 eV on average, and was about as often too wide as too narrow.", "r²SCAN+U can choose the wrong magnetic order, or give one to a crystal that really has none."], "caution": "Some of these results are doubtful; see the notes after them.", "structure": {"cell": {"a": 3.938, "b": 7.709, "c": 7.783}, "sites": [["La", "1a", 0, 0, 0], ["La", "1a", 0, 0, 0.4984], ["La", "1b", 0, 0.5, 0.5069], ["Cr", "2h", 0.5, 0.2508, 0.2517], ["Cm", "1b", 0, 0.5, 0.0236], ["V", "2h", 0.5, 0.2523, 0.7544], ["O", "1c", 0.5, 0, 0.2005], ["O", "1c", 0.5, 0, 0.8012], ["O", "1d", 0.5, 0.5, 0.3025], ["O", "1d", 0.5, 0.5, 0.6992], ["O", "2g", 0, 0.2549, 0.2483], ["O", "2g", 0, 0.2499, 0.7535], ["O", "2h", 0.5, 0.1998, 0.4991], ["O", "2h", 0.5, 0.3063, 0.0059]], "relaxed_in": "r²SCAN+U (U = 1 eV on Cr and 1 eV on V)", "starting_structure": "a guess, made by putting other elements into another crystal's structure, with its cell estimated from like compounds, by learned potentials and a fit to DFT's volumes"}, "values": {"refractive_index_at_long_wavelengths": 2.25, "electronic_permittivity": 5.06, "refractive_index_at_589_nm": 2.33, "refractive_index_at_589_nm_by_polarisation": {"along a": 2.38, "along b": 2.34, "along c": 2.28}, "birefringence_at_long_wavelengths": 0.076, "birefringence_at_589_nm": 0.106, "abbe_number": null, "onset_of_direct_absorption_at_1_per_μm_eV": 2.83, "onset_above_band_gap_eV": 0.39, "onset_of_direct_absorption_at_10_per_μm_eV": 2.89, "direct_absorption_at_589_nm_per_μm": 0, "efficiency_of_an_ideal_solar_cell_0.5_μm_thick_by_direct_absorption_percent": 3.9}, "ground_state": {"method": "r²SCAN+U", "program": "dft", "energy_above_hull_meV_per_atom": 44, "magnetic_order": "antiferromagnetic"}, "notes_on_the_results": {"notes": ["Every transition is moved up by 1.40 eV, which makes the least direct gap 2.48 eV, as in HSE06. The band gap in HSE06 is 2.44 eV, and without phonons nothing is absorbed between the two.", "The transition across r²SCAN+U's least direct gap is forbidden or nearly so: its Kane energy 2|p|²/m is under 0.01 eV. No transition at that point up to 3.0 eV higher has a mean Kane energy of 1 eV.", "Direct absorption that is under 1 per μm, but can still matter in a thick piece, begins at the least direct gap of 2.48 eV.", "Some polarisation reaches 1 per μm at 2.82 eV, but from 3.06 to 3.53 eV none does, and only at 3.58 eV do they all. By axis, it is first reached at 2.84 eV along a, 2.82 eV along b and 3.58 eV along c. In between, the strongest absorption falls back to 0.08 per μm, at 3.16 eV.", "Up to 9 eV, the mean ε₂, smoothed by 0.1 eV, has peaks of 1.3 at 2.9 eV, 1.4 at 4.2 eV and 6.3 at 7.8 eV.", "The mean index rises by 0.0914 from 656 to 486 nm, for an Abbe number of 14.6, which doesn't count, since the crystal absorbs at or near those wavelengths.", "Sunlight (AM1.5G) offers 6.9 mA/cm² above the band gap of 2.44 eV, of which a film 500 nm thick on a mirror, with no reflection at its front, absorbs 2.0. With only the radiative loss of a perfect absorber with that gap, a film's efficiency would be 3.9%. That is as uncertain as the absorption near the edge.", "The shift exceeds the gap that it corrects, so the strength of the absorption near the edge is uncertain. Where that absorption is strong, the index is uncertain too, even at long wavelengths. In a magnet one shift for all transitions is crude, and those within an ion's own shell, which colour many such crystals, are missing. Its magnetic order, with its orbitals, has less symmetry than the given structure, and so adds to any difference between polarisations. Domains, or warmth, would average that part out. If p, d or f levels of Cm form a band edge, spin–orbit coupling mixes them, which can brighten a weak or forbidden transition, though not one that parity forbids, and can shrink the spread between polarisations. r²SCAN+U misplaces the f levels of La and Cm, so the transitions from or to them are unreliable.", "The order of its spins splits polarisations that the given structure makes alike, so the spread of the onsets is unsure, and the birefringence may owe something to that order.", "A weaker band lies below the main absorption, and the onset at 1 per μm may be either's.", "The remaining notes are on the crystal's structure and ground state.", "The crystal's relaxation moved far from the starting structure."]}, "run_times": {"this_property": ["HSE06 single point with band energies (40 atoms, 3×3×3 k-mesh, bands at 7 k-points, spin-polarised): 30 min on 32 vCPUs (Intel Xeon).", "r²SCAN+U single point with independent-particle optics, 2 runs (40 atoms, 96 k-points, spin-polarised): 4.6 min (1 k-point for the optics, 186 empty bands) and 2.9 h (243 empty bands, k·p interpolation between the k-points) on 16 vCPUs (Intel Xeon).", "Together these used 64 vCPU-hours."]}}